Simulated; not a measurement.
{"series": "On α-AlF₃(01-12) with one added AlF₃ unit, AlCl(CH₃)₂ hands one Cl after another to one Al atom", "what_changes": "the number that the atom has already", "about": "These values are gathered from the members' own records, and the series may have further members that aren't given here. A pair of members is compared in the methods that have both. The methods disagree on it if two put it in opposite orders, each by more than any stated margin, and it's otherwise too close to tell if one is within that margin. Signs are counted likewise. A percentage is null where the mean size is within the margin. Agreement between methods doesn't show that they're right.", "quantities": [{"quantity": "the largest rise on the whole way from the reactants to the products, any desorption included, in eV", "methods_and_checks": ["A model of a step in thermal atomic layer etching. Materials and reagents are varied systematically, so this pair needn't be a known or workable etch. A star marks what is bound to the surface. Each gas is the one written molecule, though some would condense or form dimers, as those of Al and Ga do strongly. Plane-wave PAW DFT on slabs in the DFT code, with no zero-point terms. A learned potential proposed the structures, r²SCAN+rVV10 converged them, and any other method is a single point on those. This sort missed our check against the temperatures at which chlorosilanes begin to exchange Cl for F on fluoride powders, which tests only an order. Over 14 cases, the path's highest point over the free reagent in r²SCAN+rVV10 put 16 of 22 like pairs (73%) in the measured order, where the mark was 75% and chance gives 50%. No other reagent or sort of surface was tested. Si(CH₃)₄, which doesn't react, lay above SiCl₄ on 5 of the 5 fluorides that have both values, where the mark was 5 of 6. No single step's measured barrier was found. RPBE has no dispersion term, so can put a state that dispersion binds, as it does a large adsorbed molecule, far too high. The methods' agreement is therefore also counted without it. A search with twice the effort and another seed led DFT to a highest saddle or a product over 0.1 eV lower in 8 of 28 repeated cases (by up to 1.19 eV), and to another sort of outcome in 3. On bare oxides alone, it found a lower one in 4 of 7. "], "members": [{"member": "0", "note": "F* + AlCl(CH₃)₂ → Cl* + AlF(CH₃)₂. Al goes to a terminal F of the same Al atom. The Al–F bond is already made at the path's start, and its forming may have a barrier. In r²SCAN+rVV10 this path's own products lie 0.5 eV above the saddle. No path was converged up to one of its minima, so a higher saddle may lie there. In r²SCAN+rVV10 it is the leaving molecule's desorption (with any later settling of the surface), after the exchange, from the most strongly bound state that was found, into which no path was calculated. Along the path alone it's 2.41 eV. Its own record lists a doubt.", "r²SCAN+rVV10": 2.95, "HSE06-D3(BJ)": 2.79, "rev-vdW-DF2": 2.55, "RPBE": 1.65, "ωB97M-V": 2.86}, {"member": "1", "note": "F* + AlCl(CH₃)₂ → Cl* + AlF(CH₃)₂. Al goes to a bridging F of the same Al atom. No path was converged up to one of its minima, so a higher saddle may lie there. In r²SCAN+rVV10 another proposed path, which wasn't followed, has a saddle 2.0 eV lower. Only a part of the step has a saddle, so this path may rise further. Its own record lists a doubt.", "r²SCAN+rVV10": 2.82, "HSE06-D3(BJ)": 2.68, "rev-vdW-DF2": 2.49, "RPBE": 2.3, "ωB97M-V": 2.73}, {"member": "2", "note": "F* + AlCl(CH₃)₂ → Cl* + AlF(CH₃)₂. Al goes to a bridging F of the same Al atom. The forms with several ligands are from one search alone. Its starting surface may be metastable. No path was found."}], "agreement": {"margin": 0.03, "all methods but RPBE": {"on_each_member's_sign": {"agree": 2, "disagree": 0}, "on_each_pair's_order": {"agree": 1, "disagree": 0}}, "all methods": {"on_each_member's_sign": {"agree": 2, "disagree": 0}, "on_each_pair's_order": {"agree": 0, "disagree": 1}}, "HSE06-D3(BJ) against r²SCAN+rVV10": {"on_each_member's_sign": {"agree": 2, "disagree": 0}, "on_each_pair's_order": {"agree": 1, "disagree": 0}, "mean_difference": -0.15, "mean_absolute_difference_as_percent_of_the_mean_size": 5.2, "mean_absolute_difference_in_changes_between_members_as_percent_of_their_mean_size": 15.4}, "rev-vdW-DF2 against r²SCAN+rVV10": {"on_each_member's_sign": {"agree": 2, "disagree": 0}, "on_each_pair's_order": {"agree": 1, "disagree": 0}, "mean_difference": -0.365, "mean_absolute_difference_as_percent_of_the_mean_size": 12.7, "mean_absolute_difference_in_changes_between_members_as_percent_of_their_mean_size": 53.8}, "ωB97M-V against r²SCAN+rVV10": {"on_each_member's_sign": {"agree": 2, "disagree": 0}, "on_each_pair's_order": {"agree": 1, "disagree": 0}, "mean_difference": -0.09, "mean_absolute_difference_as_percent_of_the_mean_size": 3.1, "mean_absolute_difference_in_changes_between_members_as_percent_of_their_mean_size": 0.0}, "RPBE against r²SCAN+rVV10": {"on_each_member's_sign": {"agree": 2, "disagree": 0}, "on_each_pair's_order": {"agree": 0, "disagree": 1}, "mean_difference": -0.91, "mean_absolute_difference_as_percent_of_the_mean_size": 31.5, "mean_absolute_difference_in_changes_between_members_as_percent_of_their_mean_size": 600.0}}}, {"quantity": "the adsorption energy, in eV", "methods_and_checks": ["A model of a step in thermal atomic layer etching. Materials and reagents are varied systematically, so this pair needn't be a known or workable etch. A star marks what is bound to the surface. Each gas is the one written molecule, though some would condense or form dimers, as those of Al and Ga do strongly. Plane-wave PAW DFT on slabs in the DFT code, with no zero-point terms. A learned potential proposed the structures, r²SCAN+rVV10 converged them, and any other method is a single point on those. This sort missed our check against the temperatures at which chlorosilanes begin to exchange Cl for F on fluoride powders, which tests only an order. Over 14 cases, the path's highest point over the free reagent in r²SCAN+rVV10 put 16 of 22 like pairs (73%) in the measured order, where the mark was 75% and chance gives 50%. No other reagent or sort of surface was tested. Si(CH₃)₄, which doesn't react, lay above SiCl₄ on 5 of the 5 fluorides that have both values, where the mark was 5 of 6. No single step's measured barrier was found. RPBE has no dispersion term, so can put a state that dispersion binds, as it does a large adsorbed molecule, far too high. The methods' agreement is therefore also counted without it. A search with twice the effort and another seed led DFT to a highest saddle or a product over 0.1 eV lower in 8 of 28 repeated cases (by up to 1.19 eV), and to another sort of outcome in 3. On bare oxides alone, it found a lower one in 4 of 7. "], "members": [{"member": "0", "note": "F* + AlCl(CH₃)₂ → Cl* + AlF(CH₃)₂. The gas is bound as an adduct, by its Al to the surface's F. Its own record lists a doubt.", "r²SCAN+rVV10": -2.31, "HSE06-D3(BJ)": -2.21, "rev-vdW-DF2": -1.96, "RPBE": -0.96, "ωB97M-V": -2.25}, {"member": "1", "note": "F* + AlCl(CH₃)₂ → Cl* + AlF(CH₃)₂. The gas is bound as an adduct, by its Al to the surface's F. Its own record lists a doubt.", "r²SCAN+rVV10": -2.21, "HSE06-D3(BJ)": -2.15, "rev-vdW-DF2": -1.91, "RPBE": -0.97, "ωB97M-V": -2.16}, {"member": "2", "note": "F* + AlCl(CH₃)₂ → Cl* + AlF(CH₃)₂. The gas is bound as an adduct, by its Al to the surface's F. The forms with several ligands are from one search alone. Its starting surface lies 0.1 eV above its lowest form. Its starting surface may be metastable.", "r²SCAN+rVV10": -2.3, "HSE06-D3(BJ)": -2.24, "rev-vdW-DF2": -2.0, "RPBE": -1.04, "ωB97M-V": -2.25}], "agreement": {"margin": 0.03, "all methods but RPBE": {"on_each_member's_sign": {"agree": 3, "disagree": 0}, "on_each_pair's_order": {"agree": 2, "disagree": 0, "too_close_to_tell": 1}}, "all methods": {"on_each_member's_sign": {"agree": 3, "disagree": 0}, "on_each_pair's_order": {"agree": 1, "disagree": 0, "too_close_to_tell": 2}}, "HSE06-D3(BJ) against r²SCAN+rVV10": {"on_each_member's_sign": {"agree": 3, "disagree": 0}, "on_each_pair's_order": {"agree": 2, "disagree": 0, "too_close_to_tell": 1}, "mean_difference": 0.0733, "mean_absolute_difference_as_percent_of_the_mean_size": 3.2, "mean_absolute_difference_in_changes_between_members_as_percent_of_their_mean_size": 40.0}, "rev-vdW-DF2 against r²SCAN+rVV10": {"on_each_member's_sign": {"agree": 3, "disagree": 0}, "on_each_pair's_order": {"agree": 2, "disagree": 0, "too_close_to_tell": 1}, "mean_difference": 0.317, "mean_absolute_difference_as_percent_of_the_mean_size": 13.9, "mean_absolute_difference_in_changes_between_members_as_percent_of_their_mean_size": 50.0}, "ωB97M-V against r²SCAN+rVV10": {"on_each_member's_sign": {"agree": 3, "disagree": 0}, "on_each_pair's_order": {"agree": 2, "disagree": 0, "too_close_to_tell": 1}, "mean_difference": 0.0533, "mean_absolute_difference_as_percent_of_the_mean_size": 2.3, "mean_absolute_difference_in_changes_between_members_as_percent_of_their_mean_size": 10.0}, "RPBE against r²SCAN+rVV10": {"on_each_member's_sign": {"agree": 3, "disagree": 0}, "on_each_pair's_order": {"agree": 1, "disagree": 0, "too_close_to_tell": 2}, "mean_difference": 1.28, "mean_absolute_difference_as_percent_of_the_mean_size": 56.5, "mean_absolute_difference_in_changes_between_members_as_percent_of_their_mean_size": 110.0}}}, {"quantity": "the reaction energy, in eV", "methods_and_checks": ["A model of a step in thermal atomic layer etching. Materials and reagents are varied systematically, so this pair needn't be a known or workable etch. A star marks what is bound to the surface. Each gas is the one written molecule, though some would condense or form dimers, as those of Al and Ga do strongly. Plane-wave PAW DFT on slabs in the DFT code, with no zero-point terms. A learned potential proposed the structures, r²SCAN+rVV10 converged them, and any other method is a single point on those. This sort missed our check against the temperatures at which chlorosilanes begin to exchange Cl for F on fluoride powders, which tests only an order. Over 14 cases, the path's highest point over the free reagent in r²SCAN+rVV10 put 16 of 22 like pairs (73%) in the measured order, where the mark was 75% and chance gives 50%. No other reagent or sort of surface was tested. Si(CH₃)₄, which doesn't react, lay above SiCl₄ on 5 of the 5 fluorides that have both values, where the mark was 5 of 6. No single step's measured barrier was found. RPBE has no dispersion term, so can put a state that dispersion binds, as it does a large adsorbed molecule, far too high. The methods' agreement is therefore also counted without it. A search with twice the effort and another seed led DFT to a highest saddle or a product over 0.1 eV lower in 8 of 28 repeated cases (by up to 1.19 eV), and to another sort of outcome in 3. On bare oxides alone, it found a lower one in 4 of 7. "], "members": [{"member": "0", "note": "F* + AlCl(CH₃)₂ → Cl* + AlF(CH₃)₂. Its own record lists a doubt.", "r²SCAN+rVV10": 0.1, "HSE06-D3(BJ)": 0.08, "rev-vdW-DF2": 0.07, "RPBE": 0.09, "ωB97M-V": 0.07}, {"member": "1", "note": "F* + AlCl(CH₃)₂ → Cl* + AlF(CH₃)₂. The surface after is in the lowest form that was found with the ligand on that atom, and not the path's own. In that form the metal atom has moved by 3.6 Å, and the value includes that. Its own record lists a doubt.", "r²SCAN+rVV10": 0.25, "rev-vdW-DF2": 0.16, "RPBE": 0.32, "HSE06-D3(BJ)": 0.22, "ωB97M-V": 0.2}, {"member": "2", "note": "F* + AlCl(CH₃)₂ → Cl* + AlF(CH₃)₂. Its starting surface may be metastable. The surfaces before and after are each in the lowest form that was found with the ligand on that atom, and not the path's own. In that form the metal atom has moved by 4.8 Å, and the value includes that.", "r²SCAN+rVV10": 0.31, "rev-vdW-DF2": 0.24, "RPBE": 0.34, "HSE06-D3(BJ)": 0.22, "ωB97M-V": 0.27}], "agreement": {"margin": 0.03, "all methods but RPBE": {"on_each_member's_sign": {"agree": 3, "disagree": 0}, "on_each_pair's_order": {"agree": 2, "disagree": 0, "too_close_to_tell": 1}}, "all methods": {"on_each_member's_sign": {"agree": 3, "disagree": 0}, "on_each_pair's_order": {"agree": 2, "disagree": 0, "too_close_to_tell": 1}}, "HSE06-D3(BJ) against r²SCAN+rVV10": {"on_each_member's_sign": {"agree": 3, "disagree": 0}, "on_each_pair's_order": {"agree": 2, "disagree": 0, "too_close_to_tell": 1}, "mean_difference": -0.0467, "mean_absolute_difference_as_percent_of_the_mean_size": 21.2, "mean_absolute_difference_in_changes_between_members_as_percent_of_their_mean_size": 33.3}, "rev-vdW-DF2 against r²SCAN+rVV10": {"on_each_member's_sign": {"agree": 3, "disagree": 0}, "on_each_pair's_order": {"agree": 3, "disagree": 0}, "mean_difference": -0.0633, "mean_absolute_difference_as_percent_of_the_mean_size": 28.8, "mean_absolute_difference_in_changes_between_members_as_percent_of_their_mean_size": 28.6}, "ωB97M-V against r²SCAN+rVV10": {"on_each_member's_sign": {"agree": 3, "disagree": 0}, "on_each_pair's_order": {"agree": 3, "disagree": 0}, "mean_difference": -0.04, "mean_absolute_difference_as_percent_of_the_mean_size": 18.2, "mean_absolute_difference_in_changes_between_members_as_percent_of_their_mean_size": 9.5}, "RPBE against r²SCAN+rVV10": {"on_each_member's_sign": {"agree": 3, "disagree": 0}, "on_each_pair's_order": {"agree": 2, "disagree": 0, "too_close_to_tell": 1}, "mean_difference": 0.03, "mean_absolute_difference_as_percent_of_the_mean_size": 16.7, "mean_absolute_difference_in_changes_between_members_as_percent_of_their_mean_size": 38.1}}}]}